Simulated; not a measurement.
{"formula": "Ta3V8Sn", "space_group": "P3m1", "property": "plasma frequency and Fermi velocity", "method": {"name": "r²SCAN", "program": "The DFT code and BoltzTraP2 26.3.1", "known_error": "In our tests on 28 metals, its plasma frequencies missed the measured ones by 13% in the median and were mostly too high, most of all in the magnets Fe and FeSn, at 1.7 and 2.6 times the measured."}, "notes": ["BoltzTraP2 interpolated the bands from 357 irreducible k-points. The sums over the Fermi surface are at 300 K, without spin–orbit coupling. The plasma frequency is Drude's, unscreened. All electrons are taken to have one mean free path λ, which isn't calculated. Correlations that make electrons heavier are left out."], "values": {"plasma_frequency_eV": 2.49, "rms_fermi_velocity_1e5_m_per_s": 2.1, "resistivity_times_mean_free_path_1e-16_ohm_m2": 17.8, "lowest_plasma_frequency_eV": 1.48, "highest_plasma_frequency_eV": 2.86, "resistivity_times_mean_free_path_along_best_axis_1e-16_ohm_m2": 13.8, "resistivity_times_mean_free_path_along_worst_axis_1e-16_ohm_m2": 42.0}, "structure": {"cell": {"a": 5.028, "c": 8.261}, "sites": [["Ta", "1a", 0, 0, 0], ["Ta", "1a", 0, 0, 0.3675], ["Ta", "1b", "1/3", "2/3", 0.4877], ["V", "1c", "2/3", "1/3", 0.4326], ["V", "1c", "2/3", "1/3", 0.9376], ["V", "3d", 0.4986, 0.5014, 0.1842], ["V", "3d", 0.8365, 0.1635, 0.6748], ["Sn", "1b", "1/3", "2/3", 0.867]], "relaxed_in": "r²SCAN", "starting_structure": "a calculated one from the Alexandria database"}, "ground_state": {"method": "r²SCAN", "program": "dft", "energy_above_hull_meV_per_atom": 77, "magnetic_order": "none"}, "notes_on_the_results": {"notes": ["The plasma frequency is 2.86 eV in the ab plane and 1.48 along c, with a root mean square of 2.49. On their own k-mesh, these sums have 0.81 states per eV and atom at the Fermi level.", "The resistivity times λ is 13.8 × 10⁻¹⁶ Ω m² in the ab plane and 42.0 along c, with a harmonic mean of 17.8."]}, "run_times": {"this_property": ["r²SCAN single point with band energies (12 atoms, 288 k-points, bands at 54 k-points): 27 s on 4 vCPUs (AMD EPYC).", "r²SCAN single point with band energies, 4 runs (12 atoms, 288 k-points): from 15 s (bands at 147 k-points) to 33 s (bands at 320 k-points) on 16 vCPUs (AMD EPYC), summing to 1.8 min.", "BoltzTraP2, band interpolation and Boltzmann transport, 3 runs (12 atoms, 9 bands): from 5 s (54 irreducible k-points) to 5 s (357 irreducible k-points) on 4 vCPUs (AMD EPYC), summing to 15 s.", "Together these used 32 vCPU-minutes."]}}